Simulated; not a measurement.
{"formula": "Zr3PbC2", "space_group": "P6_3/mmc", "property": "band gap", "method": {"name": "HSE06, without phonons or spin–orbit coupling", "program": "dft", "known_error": "In our tests HSE06 closed several narrow gaps, of up to 0.3 eV, and an optical one of 0.75 eV. A zero can also be false where the real crystal has a lower symmetry."}, "values": {"band_gap_eV": 0.0, "band_gap_with_spin_orbit_eV": null}, "structure": {"cell": {"a": 3.391, "c": 20.223}, "sites": [["Zr", "2a", 0, 0, 0], ["Zr", "4f", "1/3", "2/3", 0.1259], ["Pb", "2b", 0, 0, 0.25], ["C", "4f", "1/3", "2/3", 0.5694]], "relaxed_in": "r²SCAN", "starting_structure": "a calculated one from the Open Quantum Materials Database"}, "ground_state": {"method": "r²SCAN", "program": "dft", "energy_above_hull_meV_per_atom": 0, "band_gap_eV": 0.0, "band_gap_with_spin_orbit_eV": 0.0, "magnetic_order": "none"}, "notes_on_the_results": {"notes": ["HSE06 with spin–orbit coupling wasn't run, since so plain a metal would have no gap with it either."]}, "run_times": {"this_property": ["HSE06 single point with band energies (12 atoms, 128 k-points, bands at 7 k-points): 58 s on 16 vCPUs (Intel Xeon)."]}}